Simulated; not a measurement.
{"formula": "VP2O6", "space_group": "C2/c", "property": "electronic permittivity and Born charges", "method": {"name": "HSE06 perturbation theory, with the ions held, on the structure from r²SCAN+U (U = 1 eV on V), in its magnetic order", "program": "dft", "known_error": "In our tests of HSE06 on 15 magnetic insulators, beside four in which it gave no value or didn't finish, the electronic permittivity was typically 6% from the measured one, and no crystal's mean error was much over 10%, except in two compounds of Eu, whose values were 20 and 51% too high."}, "notes": ["The indices and the reflectance, at normal incidence, hold well below the gap and above the vibrations, and the polarisability is by Clausius and Mossotti's relation. A single permittivity is a mean over directions, and the single index and the reflectance follow from the mean electronic permittivity. The principal indices are listed lowest first, and the birefringence is their spread.", "Tensors have x along a and y in the plane of a and b, and a Born tensor is that of the atom at its site's listed position, with a row for each direction of the field. An element's sites are numbered in the structure's order.", "The structure's stability wasn't tested in HSE06.", "The remaining notes are on the crystal's structure and ground state.", "In our tests on oxides, the gap in r²SCAN with a U missed measured ones by 0.5 eV on average, and was about as often too wide as too narrow.", "r²SCAN+U can choose the wrong magnetic order, or give one to a crystal that really has none."], "caution": "The crystal's structure or ground state is in some doubt; see the notes after the results.", "values": {"electronic_permittivity": 2.78, "refractive_index": 1.67, "principal_refractive_indices": [1.655, 1.669, 1.678], "birefringence": 0.024, "reflectance_below_the_gap": 0.063, "electronic_polarisability_Å3_per_formula_unit": 9.35, "electronic_permittivity_tensor": [[2.74, 0, 0], [0, 2.82, 0], [0, 0, 2.79]], "born_charges_e": [{"site": "V", "mean": 2.18, "tensor": [[2.42, 0, 0.25], [0, 2.19, 0], [0.17, 0, 1.93]]}, {"site": "P", "mean": 3.85, "tensor": [[3.48, 0.55, -0.22], [0.11, 3.89, 0.06], [-0.16, 0.07, 4.19]]}, {"site": "O1", "mean": -1.58, "tensor": [[-2.0, -0.44, -0.38], [-0.32, -1.18, 0.1], [-0.35, 0.07, -1.54]]}, {"site": "O2", "mean": -1.57, "tensor": [[-1.43, -0.76, 0.03], [-0.66, -2.21, -0.06], [0.02, -0.1, -1.06]]}, {"site": "O3", "mean": -1.8, "tensor": [[-1.26, 0.34, 0.45], [0.29, -1.58, -0.97], [0.41, -1.15, -2.56]]}]}, "structure": {"cell": {"a": 9.903, "b": 8.915, "c": 4.987, "beta": 107.14}, "sites": [["V", "4e", 0, 0.1018, 0.25], ["P", "8f", 0.21, 0.4094, 0.2341], ["O", "8f", 0.1314, 0.0757, 0.6728], ["O", "8f", 0.1481, 0.2576, 0.1941], ["O", "8f", 0.1476, 0.4973, 0.4519]], "relaxed_in": "r²SCAN+U (U = 1 eV on V)", "starting_structure": "a calculated one from the Alexandria database"}, "ground_state": {"method": "r²SCAN+U", "program": "dft", "energy_above_hull_meV_per_atom": 16, "magnetic_order": "antiferromagnetic"}, "notes_on_the_results": {"notes": ["The remaining notes are on the crystal's structure and ground state.", "Learned potentials relaxed some other structures of this formula and put them higher, and DFT didn't calculate them, so one may still be lower."]}, "run_times": {"this_property": ["HSE06 single point (36 atoms, 6 k-points, spin-polarised): 51 s on 16 vCPUs (Intel Xeon).", "HSE06 DFPT permittivity and Born charges with their ground state (36 atoms, 6 k-points, spin-polarised): 9.9 min on 32 vCPUs (Intel Xeon).", "Together these used 5.5 vCPU-hours."]}}